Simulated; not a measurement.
{"material": "amorphous SiO₂/largely crystalline HfO₂ with an oxide layer of 75% La and 25% Dy", "family": "dipole layers between amorphous silica and largely crystalline hafnia", "design": {"dopant": "La", "codopant": "Dy", "share": 25}, "added_cations_1e14_per_cm2": {"Dy": 1.81, "La": 5.44}, "method": "Learned potentials made this structure. NEP89 quenched the two films, and PET-MAD relaxed them, and then, with every mass set to 25 u, melted the middle of the stack at 5000 K, held it at 3200 K for 4.5 ps, cooled it to 1400 K in 9 ps and then to 100 K, and relaxed it. r²SCAN in our DFT code at 500 eV (PAW, Γ point, dipole correction) then relaxed it for up to 12 steps, towards 0.12 eV/Å. Atoms tagged 0 stayed where the potentials put them, and those tagged 2 moved as one body. The undoped stacks' and crystalline oxides' values were calculated beforehand in our DFT code, with the same PAW files. A threshold shift is the vacuum step of a blank, which is the same stack with a layer of HfO₂, less this stack's. The learned potential is poor for open 4f shells, so it melted Y in place of Dy, and only the DFT relaxation tells the two apart. There Dy is trivalent, with its 4f electrons held in the core, so their levels are left out of the gap.", "check_against_measurements": "This method missed its check: for six elements, differences between mean shifts were 0.32 V off, where 0.25 was allowed and predicting no change gives 0.44. That supports a large change's direction, and not its size. The other quantities are unchecked. Measured with Dy alone, in other stacks: about −0.25 V from a 1 nm cap, of which an unknown share reached the interface (Van Elshocht et al., Journal of Vacuum Science and Technology B 27, 209, 2009).", "limits": "There is no silicon channel, gate metal or fixed charge, and the layer was put at the interface by hand. The potentials have no explicit long-range electrostatics. PET-MAD's energies favour large dipoles more than r²SCAN's do, so it probably exaggerates differences between layers. The slab's free faces can set its gap. The melt's height is fixed by an assumed volume for each oxide, which the added thickness mostly repeats.", "note": "This is one small glass. Its step scatters from glass to glass by 0.6 to 1.2 V, depending on the layer, so only the mean of many is a prediction. A state's shares are as our DFT code divides it among the atoms, and another division would give other shares.", "caution": "Some of these results are doubtful; see the notes after them.", "zero_of_the_shifts": "The blank only adds HfO₂ to HfO₂, which should shift nothing, yet its vacuum step lies 0.26 ± 0.05 V from that of the stack with no layer, for an unknown cause. So the zero of these shifts is unsure by about that much, and those from the blank were mostly more negative than the measured ones.", "threshold_shift_of_all_cells_V": {"mean": -0.62, "standard_error": 0.06, "cells": 127, "mean_from_the_stack_with_no_layer": -0.359}, "r2SCAN": {"vacuum_step_hafnia_less_silica_eV": -2.099, "slab_gap_eV": 3.965, "highest_filled_state_shares": {"O": 0.95, "Si": 0.02, "Hf": 0.01, "La": 0.03, "Dy": 0.0}, "lowest_empty_state_shares": {"O": 0.47, "Si": 0.0, "Hf": 0.52, "La": 0.01, "Dy": 0.0}, "threshold_shift_V": 0.637, "largest_force_left_eV_per_angstrom": 0.09, "dopants": {"Dy": {"effective_coordination_number": 5.12, "oxygen_bond_angstrom": 2.295, "share_of_its_oxygens_on_Si": 0.17, "share_of_its_oxygens_on_Hf": 0.83}, "La": {"effective_coordination_number": 5.22, "oxygen_bond_angstrom": 2.419, "share_of_its_oxygens_on_Si": 0.26, "share_of_its_oxygens_on_Hf": 0.7}}, "Si_O_Si_bridges": 43, "oxygens_on_one_Si": 10, "O_O_bonds": 0}, "structure_from_the_learned_potentials": {"cell_angstrom": [10.5, 10.5, 29.0], "elements": "O Si O O O O O O O O O O O Si Si Si O O Si Si O O O O Si Si O Si Si O Si O Si O O O O Si O Si Si O O O Si O O O O O Si O O O O O O O Si O Si O Si O O Si Si Si Si O O O Hf O O Hf Hf O O O O O O O O O O O O Hf O O O Hf O Hf O O O O O O Hf O Hf O O Hf Hf Hf O O Hf O O O Hf Hf O O O O Hf O Hf Hf O Hf O Hf O Hf O O Hf Hf O O O Hf O O O Hf O O La O La La O O O O La O O O O La Dy Dy O La", "tags": "01100111000100001100110111110001100100111000001010010110000111100011001111121122222111212221111211212221112211212222112211212122112221122211121211111111111111111111", "positions_angstrom": [[9.02, 7.674, 5.895], [9.176, 8.971, 11.922], [2.988, 6.992, 10.786], [6.569, 7.898, 8.504], [5.704, 0.952, 7.546], [2.278, 7.062, 13.589], [7.218, 6.083, 12.473], [2.53, 1.96, 9.16], [7.184, 9.766, 5.957], [5.627, 4.313, 5.328], [6.888, 3.154, 7.213], [1.06, 3.33, 10.948], [9.786, 10.264, 5.854], [10.114, 6.482, 6.233], [3.222, 9.884, 6.175], [6.782, 3.162, 5.585], [9.703, 7.636, 12.648], [1.464, 6.208, 16.032], [4.653, 4.762, 6.594], [9.652, 3.538, 5.869], [5.711, 6.017, 10.23], [0.764, 6.014, 10.32], [3.261, 10.345, 7.727], [5.899, 2.421, 9.58], [5.856, 5.583, 11.788], [2.217, 6.173, 9.599], [2.158, 10.178, 10.236], [2.362, 8.61, 14.201], [9.175, 4.836, 8.491], [6.327, 1.685, 5.094], [5.993, 0.391, 6.022], [6.709, 10.285, 9.673], [1.577, 10.22, 11.776], [0.166, 2.249, 5.728], [3.303, 5.57, 6.17], [9.998, 4.808, 12.51], [5.41, 5.811, 7.56], [2.508, 6.942, 6.587], [8.22, 1.657, 10.67], [4.943, 2.606, 12.273], [7.609, 9.014, 9.191], [2.224, 7.022, 8.179], [3.272, 8.268, 6.094], [9.987, 6.098, 7.825], [8.67, 9.215, 6.385], [1.891, 0.118, 5.553], [8.384, 8.536, 10.542], [4.352, 3.371, 7.431], [0.353, 1.811, 16.837], [10.084, 5.055, 5.422], [0.534, 0.724, 6.257], [9.496, 4.278, 9.959], [1.067, 7.062, 5.875], [5.839, 1.307, 11.805], [5.792, 3.988, 12.02], [8.748, 9.251, 8.007], [8.274, 3.358, 5.013], [9.363, 3.619, 7.452], [5.638, 2.512, 8.019], [4.672, 2.412, 13.838], [6.708, 1.238, 10.422], [4.688, 6.369, 12.615], [0.133, 4.699, 11.026], [4.597, 10.316, 5.454], [0.81, 0.624, 7.886], [6.348, 6.304, 8.76], [2.544, 3.16, 10.237], [3.11, 6.389, 12.292], [2.168, 0.381, 8.776], [7.698, 5.417, 8.755], [1.36, 1.064, 12.673], [2.799, 4.633, 9.5], [2.06, 5.039, 19.912], [2.299, 8.868, 17.867], [7.228, 8.596, 20.267], [2.041, 0.759, 23.554], [0.748, 2.42, 18.679], [0.875, 6.382, 19.253], [3.79, 7.158, 23.986], [3.79, 9.965, 23.927], [7.289, 9.966, 23.934], [7.292, 1.908, 23.985], [3.791, 4.715, 23.932], [4.345, 10.388, 18.917], [3.618, 8.579, 15.223], [9.331, 3.655, 18.023], [9.03, 4.762, 21.978], [4.036, 3.134, 20.378], [9.039, 7.483, 22.17], [9.04, 0.761, 23.556], [5.539, 10.01, 21.973], [3.937, 5.873, 19.495], [8.194, 7.58, 15.043], [1.876, 4.939, 14.505], [3.732, 8.462, 20.418], [2.041, 6.01, 23.559], [5.708, 2.427, 18.549], [9.536, 1.288, 19.312], [9.029, 10.01, 21.972], [0.215, 9.044, 20.128], [7.288, 4.717, 23.94], [5.539, 4.761, 21.977], [5.542, 0.76, 23.558], [2.153, 3.983, 18.238], [7.874, 2.282, 18.651], [6.625, 6.078, 19.443], [3.79, 1.906, 23.984], [0.291, 3.346, 22.458], [4.14, 9.7, 16.841], [2.168, 9.635, 19.692], [2.038, 4.757, 21.976], [7.311, 3.589, 20.181], [3.792, 8.595, 22.455], [2.041, 2.231, 22.167], [5.541, 7.482, 22.173], [2.038, 10.006, 21.971], [5.449, 4.386, 19.453], [5.2, 1.205, 20.041], [0.288, 9.965, 23.924], [0.291, 7.158, 23.984], [8.563, 4.778, 15.156], [5.842, 10.457, 16.161], [0.291, 8.594, 22.454], [3.616, 2.738, 11.351], [7.29, 3.351, 22.461], [8.831, 9.886, 19.652], [7.292, 7.159, 23.987], [3.791, 3.346, 22.458], [0.434, 3.715, 20.318], [8.755, 6.195, 13.589], [0.292, 1.906, 23.983], [9.039, 6.012, 23.562], [5.543, 2.233, 22.172], [9.369, 1.477, 14.632], [5.466, 7.702, 19.621], [5.542, 6.011, 23.562], [9.041, 2.234, 22.17], [0.289, 4.716, 23.929], [5.134, 7.816, 17.666], [9.412, 3.074, 15.919], [7.118, 0.709, 19.817], [2.04, 7.48, 22.169], [8.889, 9.517, 17.713], [7.29, 8.6, 22.458], [2.461, 4.937, 12.542], [8.416, 10.0, 12.918], [9.121, 5.493, 19.711], [0.726, 3.378, 14.781], [7.119, 6.348, 16.655], [7.966, 10.135, 15.329], [7.679, 2.141, 16.628], [3.227, 0.894, 16.207], [5.357, 4.723, 17.434], [3.492, 4.506, 15.47], [9.614, 1.82, 12.306], [1.095, 9.293, 14.969], [0.025, 9.803, 11.468], [8.918, 6.629, 17.788], [1.907, 1.033, 19.402], [5.015, 2.491, 16.024], [1.384, 1.122, 15.021], [3.39, 5.854, 17.161], [2.556, 9.334, 12.731], [0.22, 7.897, 17.144]]}, "structure_after_r2SCAN": {"cell_angstrom": [10.5, 10.5, 29.0], "elements": "O Si O O O O O O O O O O O Si Si Si O O Si Si O O O O Si Si O Si Si O Si O Si O O O O Si O Si Si O O O Si O O O O O Si O O O O O O O Si O Si O Si O O Si Si Si Si O O O Hf O O Hf Hf O O O O O O O O O O O O Hf O O O Hf O Hf O O O O O O Hf O Hf O O Hf Hf Hf O O Hf O O O Hf Hf O O O O Hf O Hf Hf O Hf O Hf O Hf O O Hf Hf O O O Hf O O O Hf O O La O La La O O O O La O O O O La Dy Dy O La", "tags": "01100111000100001100110111110001100100111000001010010110000111100011001111121122222111212221111211212221112211212222112211212122112221122211121211111111111111111111", "positions_angstrom": [[9.02, 7.674, 5.895], [9.247, 8.917, 11.792], [3.165, 6.981, 10.692], [6.569, 7.898, 8.504], [5.704, 0.952, 7.546], [2.27, 6.975, 13.367], [7.37, 6.019, 12.349], [2.518, 1.954, 9.109], [7.184, 9.766, 5.957], [5.627, 4.313, 5.328], [6.888, 3.154, 7.213], [1.133, 3.349, 10.87], [9.786, 10.264, 5.854], [10.114, 6.482, 6.233], [3.222, 9.884, 6.175], [6.782, 3.162, 5.585], [9.834, 7.621, 12.53], [1.416, 6.081, 15.726], [4.653, 4.762, 6.594], [9.652, 3.538, 5.869], [5.724, 5.962, 10.22], [0.879, 6.051, 10.304], [3.261, 10.345, 7.727], [5.929, 2.421, 9.57], [5.946, 5.566, 11.772], [2.316, 6.172, 9.563], [2.244, 10.11, 10.175], [2.365, 8.488, 14.037], [9.175, 4.836, 8.491], [6.327, 1.685, 5.094], [5.993, 0.391, 6.022], [6.711, 10.247, 9.679], [1.637, 10.166, 11.676], [0.166, 2.249, 5.728], [3.303, 5.57, 6.17], [10.293, 4.869, 12.532], [5.41, 5.811, 7.56], [2.508, 6.942, 6.587], [8.301, 1.64, 10.447], [4.979, 2.575, 12.189], [7.614, 8.995, 9.168], [2.224, 7.022, 8.179], [3.272, 8.268, 6.094], [9.987, 6.098, 7.825], [8.67, 9.215, 6.385], [1.891, 0.118, 5.553], [8.428, 8.448, 10.459], [4.352, 3.371, 7.431], [0.354, 1.625, 16.56], [10.084, 5.055, 5.422], [0.534, 0.724, 6.257], [9.535, 4.358, 9.994], [1.067, 7.062, 5.875], [5.993, 1.342, 11.785], [5.811, 3.987, 12.083], [8.748, 9.251, 8.007], [8.274, 3.358, 5.013], [9.363, 3.619, 7.452], [5.638, 2.512, 8.019], [4.525, 2.261, 13.683], [6.772, 1.227, 10.354], [4.832, 6.426, 12.62], [0.253, 4.738, 10.983], [4.597, 10.316, 5.454], [0.81, 0.624, 7.886], [6.348, 6.304, 8.76], [2.611, 3.169, 10.153], [3.275, 6.36, 12.186], [2.168, 0.381, 8.776], [7.698, 5.417, 8.755], [1.45, 1.043, 12.503], [2.86, 4.628, 9.41], [2.119, 4.836, 19.585], [2.364, 8.621, 17.597], [7.293, 8.405, 19.957], [2.103, 0.571, 23.232], [0.803, 2.221, 18.385], [0.962, 6.188, 18.924], [3.852, 6.97, 23.663], [3.852, 9.777, 23.604], [7.351, 9.779, 23.612], [7.354, 1.72, 23.662], [3.853, 4.527, 23.609], [4.385, 10.219, 18.654], [3.622, 8.381, 15.043], [9.378, 3.496, 17.748], [9.093, 4.574, 21.656], [4.091, 2.942, 20.067], [9.102, 7.295, 21.848], [9.102, 0.573, 23.234], [5.601, 9.822, 21.65], [3.992, 5.687, 19.21], [8.34, 7.524, 14.91], [1.857, 4.825, 14.208], [3.789, 8.265, 20.11], [2.103, 5.822, 23.236], [5.77, 2.256, 18.257], [9.595, 1.127, 19.038], [9.092, 9.822, 21.65], [0.257, 8.857, 19.808], [7.351, 4.53, 23.617], [5.602, 4.574, 21.655], [5.604, 0.572, 23.236], [2.202, 3.787, 17.914], [7.935, 2.111, 18.361], [6.682, 5.887, 19.111], [3.852, 1.718, 23.662], [0.354, 3.158, 22.136], [4.188, 9.56, 16.604], [2.216, 9.425, 19.39], [2.1, 4.569, 21.654], [7.362, 3.408, 19.885], [3.855, 8.407, 22.133], [2.104, 2.043, 21.844], [5.603, 7.295, 21.85], [2.1, 9.818, 21.649], [5.493, 4.216, 19.13], [5.264, 1.036, 19.749], [0.35, 9.777, 23.602], [0.354, 6.97, 23.662], [8.62, 4.696, 14.945], [5.856, 10.334, 15.922], [0.353, 8.407, 22.132], [3.726, 2.684, 11.185], [7.353, 3.163, 22.139], [8.882, 9.732, 19.356], [7.354, 6.971, 23.664], [3.854, 3.158, 22.136], [0.504, 3.522, 20.014], [8.895, 6.177, 13.478], [0.354, 1.718, 23.661], [9.101, 5.824, 23.239], [5.605, 2.045, 21.85], [9.372, 1.422, 14.347], [5.526, 7.51, 19.344], [5.604, 5.823, 23.24], [9.103, 2.046, 21.848], [0.352, 4.528, 23.607], [5.183, 7.652, 17.397], [9.458, 2.968, 15.656], [7.174, 0.533, 19.518], [2.103, 7.292, 21.846], [8.927, 9.407, 17.424], [7.352, 8.412, 22.136], [2.719, 4.864, 12.345], [8.429, 9.931, 12.736], [9.186, 5.323, 19.403], [0.781, 3.223, 14.566], [7.122, 6.229, 16.419], [8.002, 10.075, 15.094], [7.717, 2.009, 16.347], [3.255, 0.747, 16.029], [5.359, 4.58, 17.13], [3.477, 4.448, 15.206], [9.706, 1.765, 12.079], [1.105, 9.192, 14.785], [0.078, 9.789, 11.347], [8.944, 6.498, 17.537], [1.947, 0.82, 19.073], [4.999, 2.39, 15.832], [1.48, 1.025, 14.798], [3.375, 5.804, 16.857], [2.616, 9.296, 12.634], [0.205, 7.779, 16.837]]}, "notes_on_the_results": {"known_limit": "Where our DFT code holds a lanthanide's 4f shell in the core, it uses pslibrary's PAW files with an added f projector. That projector was set by agreement with VASP, so a repeat in VASP isn't wholly independent. "}, "run_times": ["melt and quench of 2 cells with the learned potential PET-MAD, 64 runs (164 atoms): 2,838 to 6,521 s each on 4 vCPUs (AMD EPYC, Intel Xeon).", "r²SCAN relaxation in our DFT code, 127 runs (164 atoms): 148 to 838 s each on 16 vCPUs (AMD EPYC, Intel Xeon).", "HSE06 single point in our DFT code, 4 runs (164 atoms): 502 to 893 s each on 16 vCPUs (AMD EPYC, Intel Xeon)."]}